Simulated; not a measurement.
{"formula": "Ba3Ag2Zn", "space_group": "Pnma", "property": "orbital make-up of the electronic states", "method": {"name": "r²SCAN, with Löwdin's projections of the states", "program": "our DFT code", "known_error": "In our tests on 61 crystals, our DFT code and VASP agreed within 0.05 eV on a centre and 1 point on a share nine times in ten, but another choice of orbitals often changes a share by 10 to 60% of itself, and typically moves a centre by 0.1 eV, or by 0.3 for an early metal's d and 0.7 for a metal's p."}, "notes": ["Our DFT code projects the states on free atoms' orbitals, made orthogonal by Löwdin's method, and our own script averages over energy, so counts and shares are approximate.", "A shell's centre is the mean energy of the middle 80% of its filled states, over all its element's atoms, and its marks are the means around their 10% and 90% points. Its count includes its share of the bonds, so a formally empty shell has one too.", "In our tests against measurement (in arXiv:1505.05245 and arXiv:2007.11150), r²SCAN put the d states of Zn and Cd 1.6 to 3.2 eV too high.", "Energies are from the Fermi level, and states are counted down to −12 eV, or −17 for Ba 5p and Zn 3d. A shell may have gaps between its marks, so its centre is a mean and needn't be a level. Weight in a distant band can pull a mark far out, and the centre too.", "Densities of states are of both spins, and are converged to about 5%, except beside narrow peaks and in dips. Those at the Fermi level are averaged over about 0.1 eV, so beside a steep edge they take in its tail.", "The rest of the states lies in shells that aren't named, such as most elements' outer s, or in no orbital, as between the atoms. Most metals' empty p shells aren't projected on, so their neighbours' counts and shares take in part of that weight.", "The empty d shell of Ba is projected on for the shares, and not for the counts.", "The d shell of Ba is wide enough to take in part of the neighbours' states, so its weight at the Fermi level can be too high.", "These states are calculated without spin–orbit coupling, which would split Ba 5p."], "structure": {"cell": {"a": 13.55, "b": 4.678, "c": 13.925}, "sites": [["Ba", "4c", 0.0589, 0.25, 0.1246], ["Ba", "4c", 0.2108, 0.25, 0.8053], ["Ba", "4c", 0.378, 0.25, 0.0576], ["Ag", "4c", 0.2977, 0.25, 0.4839], ["Ag", "4c", 0.4687, 0.25, 0.8168], ["Zn", "4c", 0.1197, 0.25, 0.3651]], "relaxed_in": "r²SCAN", "starting_structure": "a calculated one from the Alexandria database"}, "values": {"filled_shells": {"Ba 5p": {"electrons_per_atom": 6.0, "centre_eV": -14.49, "lower_mark_eV": -14.7, "upper_mark_eV": -14.3}, "Ag 4d": {"electrons_per_atom": 9.9, "centre_eV": -4.94, "lower_mark_eV": -5.2, "upper_mark_eV": -4.8}, "Zn 3d": {"electrons_per_atom": 10.0, "centre_eV": -7.48, "lower_mark_eV": -7.5, "upper_mark_eV": -7.4}}, "states_at_the_fermi_level_per_eV_per_atom": 0.76, "mean_states_per_eV_per_atom_in_ranges_from_the_fermi_level": {"−1.5 to 0 eV": 0.46, "−0.3 to 0 eV": 0.76, "0 to 0.3 eV": 0.78, "0 to 1.5 eV": 1.21}, "shares_at_the_fermi_level_percent": {"Ba 5d": 66, "Ag 4d": 1, "the rest": 33}, "states_at_the_fermi_level_per_eV_per_atom_of_its_element": {"Ba 5d": 1.0, "Ag 4d": 0.03, "Zn 3d": 0.004}}, "ground_state": {"method": "r²SCAN", "program": "our DFT code", "energy_above_hull_meV_per_atom": 26, "magnetic_order": "none"}, "notes_on_the_results": {"notes": ["Within 1.5 eV of the Fermi level the density of states, per eV and atom and averaged over about 0.1 eV, is highest (1.74) at +0.70 eV. It stays above half of that from +0.28 to +1.38 eV. Within 1.5 eV of the Fermi level it is lowest (0.073) at −1.30 eV."]}, "run_times": {"this_property": ["Our DFT code, r²SCAN single point with density of states, 2 runs (24 atoms, 72 k-points, 350-point k-mesh for the density of states): 4.4 to 4.5 min each on 16 vCPUs (Intel Xeon).", "Of these, the runs added for the analysis of the shells (methods run: r²SCAN) used 71 vCPU-minutes.", "Of these, the runs added for the analysis of the Fermi level (methods run: r²SCAN) used 70 vCPU-minutes.", "A calculation may also rest on runs that weren't added for it."]}}